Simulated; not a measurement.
{"formula": "Zr3TiCu2", "space_group": "P4mm", "property": "relaxed structure and formation energy", "method": {"name": "r²SCAN", "program": "dft", "known_error": "On alloys and other crystals with few anions or none in our tests, it missed measured formation enthalpies by 0.05 eV per atom and volumes by 1.5% on average. Its competing phases and elements may have used any of our builds. Put on one zero, their energies agreed within 0.13 meV per atom in nine of ten, but about one magnetic run in fifty ended in another state."}, "notes": ["A learned potential took the relaxation's first steps, and DFT finished it. No distortion of lower symmetry was looked for, except any that an order of spins or orbitals brings, so the crystal may be unstable against one.", "The hull is built from a list of measured and predicted phases of these elements, in the same method. Most of those were relaxed by a learned potential and then loosely by DFT, which in a few left the potential's cell as it was.", "In our tests the cohesive energies of 22 transition metals missed by 0.4 eV per atom on average, and a compound carries its elements' errors in proportion.", "The states at the Fermi level are averaged over about 0.1 eV.", "A label such as Zr1 counts that element's sites, in the structure's order.", "The formation energy is relative to ω-Zr (lower in r²SCAN than its usual form), ω-Ti (lower in r²SCAN than its usual form) and fcc Cu.", "Our list of phases has no other structure of this formula, so none was compared.", "The relaxed crystal is itself among the listed phases, one from the Materials Project."], "structure": {"cell": {"a": 3.149, "c": 11.044}, "sites": [["Zr", "1a", 0, 0, 0], ["Zr", "1a", 0, 0, 0.3218], ["Zr", "1b", 0.5, 0.5, 0.5228], ["Ti", "1b", 0.5, 0.5, 0.8218], ["Cu", "1a", 0, 0, 0.6946], ["Cu", "1b", 0.5, 0.5, 0.1614]], "relaxed_in": "r²SCAN", "before_relaxation": {"source": "a calculated one from the Materials Project", "space_group": "P4mm", "cell": {"a": 3.154, "c": 11.011}, "sites": [["Zr", "1a", 0, 0, 0], ["Zr", "1a", 0, 0, 0.3221], ["Zr", "1b", 0.5, 0.5, 0.5228], ["Ti", "1b", 0.5, 0.5, 0.8222], ["Cu", "1a", 0, 0, 0.6947], ["Cu", "1b", 0.5, 0.5, 0.1619]]}}, "values": {"formation_energy_eV_per_atom": -0.11, "energy_above_hull_meV_per_atom": 15, "cohesive_energy_eV_per_atom": 5.03, "band_gap_eV": 0.0, "states_at_fermi_level_per_eV_per_atom": 0.54, "unenhanced_sommerfeld_coefficient_mJ_per_K2_per_mol_of_atoms": 1.27, "density_g_per_cm3": 6.8, "volume_Å3_per_atom": 18.25, "magnetic_order": "none", "dimensions_of_bonding": 3, "is_polar": true, "nearest_neighbours_Å": {"Ti–Cu": 2.63, "Zr–Cu": 2.85}, "neighbours": {"Zr1": "4 Cu at 2.85 Å, 4 Ti at 2.97 Å and 5 Zr (4 at 3.15 and 1 at 3.55 Å) [1 more Cu at 3.37 Å]", "Zr2": "4 Cu at 2.85 Å and 9 Zr (4 at 3.14, 4 at 3.15 and 1 at 3.55 Å)", "Zr3": "4 Cu at 2.92 Å, 8 Zr (4 at 3.14 and 4 at 3.15 Å) and 1 Ti at 3.30 Å", "Ti": "4 Cu at 2.63 Å, 5 Zr (4 at 2.97 and 1 at 3.30 Å) and 4 Ti at 3.15 Å", "Cu1": "4 Ti at 2.63 Å, 4 Zr at 2.92 Å and 4 Cu at 3.15 Å", "Cu2": "8 Zr at 2.85 Å and 4 Cu at 3.15 Å [distorted cuboctahedron]"}, "lowest_mixture_of_other_formulas": [{"formula": "Zr2Cu", "space_group": "I4/mmm", "share_of_atoms": 0.75, "formation_energy_eV_per_atom": -0.128, "structure_is_from": "the Materials Project"}, {"formula": "Ti2Cu", "space_group": "I4/mmm", "share_of_atoms": 0.25, "formation_energy_eV_per_atom": -0.117, "structure_is_from": "the Materials Project"}], "energy_above_that_mixture_meV_per_atom": 15}, "notes_on_the_results": {"notes": ["No lower state came from starting with parallel or opposed spins."]}, "run_times": {"relaxation_and_ground_state": ["r²SCAN single point, 10 runs: from 7 s (6 atoms, 288 k-points, spin-polarised, light settings) to 35 s (12 atoms, 144 k-points, spin-polarised, light settings) on 4 vCPUs, summing to 3.3 min.", "r²SCAN relaxation (6 atoms, 392 k-points, 7 steps): 39 s on 4 vCPUs (Intel Xeon Platinum 8259CL).", "r²SCAN single point with band energies (6 atoms, 392 k-points, bands at 196 k-points): 21 s on 4 vCPUs (Intel Xeon 6975P-C).", "Together these used 17 vCPU-minutes."]}}